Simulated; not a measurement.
{"formula": "MnPtZnGa", "space_group": "I-4m2", "property": "magnetic ground state among collinear orders", "method": {"name": "r²SCAN", "program": "dft", "known_error": "On metals of V to Ni other than oxides and halides in our tests, it told rightly whether a magnet has a net moment or is an antiferromagnet in 82 of 96, made strong magnets' net moments 14% too large on average, and gave moments to 13 of 22 that have no magnetic order. Its competing phases and elements may have used any of our builds. Put on one zero, their energies agreed within 0.13 meV per atom in nine of ten, but about one magnetic run in fifty ended in another state."}, "notes": ["The moments are spins alone, and a site's is that within a sphere whose radius is about 0.4 of its atom's shortest bond.", "The values with spin–orbit coupling rest on a further run, with no atom moved and the spins started along c. All the others leave it out.", "Plain r²SCAN's moments in the antiferromagnetic metals that we tested were about right where the measured ones are large, but 1 to 2 μB too high where those are about 2 μB or less. Plain r²SCAN also gives moments, small or large, to many metals that have no magnetic order."], "caution": "Some of these results are doubtful; see the notes after them.", "values": {"magnetic_order": "antiferromagnetic", "kind_of_order_is_decided_in_this_method": true, "net_moment_μB_per_formula_unit": 0.0, "site_moments_μB": {"Mn": [3.85, -3.85], "Pt": [0.09, -0.09]}, "with_spin_orbit": {"sizes_of_spin_moments_μB": {"Mn": 3.84}}, "without_it_on_the_same_k_points": {"sizes_of_spin_moments_μB": {"Mn": 3.84}}, "list_of_orders": [{"order": "parallel spins", "energy_meV_per_magnetic_atom": 0}, {"order": "the ground state's order (spins opposed in 2/3 of the Mn–Mn pairs at 4.34 Å and none at 6.13 Å)", "energy_meV_per_magnetic_atom": 21}, {"order": "spins opposed in 2/3 of the Mn–Mn pairs at 4.34 Å and 1/3 at 6.13 Å", "energy_meV_per_magnetic_atom": 65}, {"order": "spins opposed in 1/3 of the Mn–Mn pairs at 4.34 Å and 1/3 at 6.13 Å", "energy_meV_per_magnetic_atom": 69}]}, "structure": {"cell": {"a": 3.977, "c": 7.259}, "sites": [["Mn", "2a", 0, 0, 0], ["Pt", "2b", 0, 0, 0.5], ["Zn", "2c", 0, 0.5, 0.25], ["Ga", "2d", 0, 0.5, 0.75]], "relaxed_in": "r²SCAN", "starting_structure": "a calculated one from the Open Quantum Materials Database"}, "ground_state": {"method": "r²SCAN", "program": "dft", "energy_above_hull_meV_per_atom": 54}, "notes_on_the_results": {"notes": ["By their coarse meshes of k-points, the list's energies can be several meV off.", "The crystal's relaxation began in space group F-43m with 4 atoms in the primitive cell, and didn't keep that symmetry.", "Spins are parallel out to 3.98 Å, and opposed in all of the Mn–Mn pairs at 4.59 Å and in none at 5.62 Å. The spins form alternating (001) layers, 3.6 Å apart. In the usual cubic axes of the undistorted crystal, they are (100) layers.", "This is the lowest state found from five collinear starts. The list's distances and energies, per Mn, are from rougher runs with fewer k-points, on the structure relaxed from parallel spins. With the two compared states relaxed and with the full k-points, this state lies 77 meV per Mn below parallel spins. The list leaves out further states, from +148 up.", "This order ends lower than in the list, after a relaxation that strains the crystal by up to 16.9%."]}}